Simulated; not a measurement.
{"formula": "Ag2(NO3)Br", "space_group": "Pnma", "property": "electric field gradients and quadrupole couplings", "method": {"name": "r²SCAN", "program": "dft", "known_error": "In our tests on 74 crystals, 83 quadrupole couplings of various elements lay typically 10% from the measured ones, and within 25% four times in five, though small ones can be far off."}, "notes": ["The gradients are for atoms at rest. Vzz is the tensor's principal value of largest size. A coupling is the size of eQVzz/h, for the isotope's tabulated quadrupole moment Q (Stone, IAEA, INDC(NDS)-0833, 2021). A site's number counts its element's sites in the structure's order.", "The remaining notes are on the crystal's structure and ground state.", "r²SCAN puts Cu's and Ag's filled d levels too high, so such a compound's gap is typically 0.8 to 1.5 eV too narrow, and can close."], "caution": "Some of these results are doubtful; see the notes after them.", "values": {"sites": {"Ag1": {"Vzz_1e21_V_per_m2": -6.43, "asymmetry": 0.92}, "Ag2": {"Vzz_1e21_V_per_m2": 4.38, "asymmetry": 0.43}, "N": {"Vzz_1e21_V_per_m2": -1.08, "asymmetry": 0.11, "isotope": "14N", "quadrupole_coupling_size_MHz": 0.535, "highest_NQR_line_MHz": 0.415}, "Br": {"Vzz_1e21_V_per_m2": 4.35, "asymmetry": 0.86, "Vzz_axis": "at 51° to its shortest bond (to Ag)", "isotope": "79Br", "quadrupole_coupling_size_MHz": 32.5, "highest_NQR_line_MHz": 18.1}, "O1": {"Vzz_1e21_V_per_m2": 21.0, "asymmetry": 0.79, "isotope": "17O", "quadrupole_coupling_size_MHz": 13.0, "highest_NQR_line_MHz": 3.55}, "O2": {"Vzz_1e21_V_per_m2": 21.3, "asymmetry": 0.82, "isotope": "17O", "quadrupole_coupling_size_MHz": 13.2, "highest_NQR_line_MHz": 3.6}}}, "structure": {"cell": {"a": 6.734, "b": 5.08, "c": 13.001}, "sites": [["Ag", "4c", 0.1399, 0.25, 0.2486], ["Ag", "4c", 0.2599, 0.25, 0.9733], ["N", "4c", 0.1456, 0.25, 0.6489], ["Br", "4c", 0.3885, 0.25, 0.4105], ["O", "4c", 0.2882, 0.25, 0.7102], ["O", "8d", 0.0719, 0.0363, 0.6178]], "relaxed_in": "r²SCAN", "starting_structure": "a measured one from the Crystallography Open Database"}, "ground_state": {"method": "r²SCAN", "program": "dft", "energy_above_hull_meV_per_atom": 0, "magnetic_order": "none"}, "notes_on_the_results": {"notes": ["By Löwdin's projections, Br's p orbital along the axis of Vzz holds 1.82 electrons, and the two across it 1.85 each on average. These counts move charge from anions to cations, so they compare only between sites with like neighbours, and to about 0.03 electron. In our tests an imbalance of under 0.2 electron followed the gradient poorly.", "Where the asymmetry is near 1, Vzz's sign and axis say little."]}, "run_times": {"this_property": ["r²SCAN single point with electric field gradients (28 atoms, 80 k-points): 6 s on 16 vCPUs (AMD EPYC).", "r²SCAN single point (28 atoms, 80 k-points): 20 s on 16 vCPUs (AMD EPYC).", "Together these used 6.9 vCPU-minutes."]}}